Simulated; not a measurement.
{"formula": "FeHfCl6", "space_group": "C2/c", "property": "infrared spectrum", "method": {"name": "r²SCAN+U+rVV10 (U = 2.5 eV on Fe), from the harmonic vibrations at Γ and the Born charges, with those charges from Berry phases, and with the electronic permittivity in HSE06", "program": "dft", "known_error": "In our tests of r²SCAN on 200 measured infrared and Raman lines of 41 crystals, half of the frequencies were within 1.6% and nine in ten within 7%, soft ones worst, but no intensity was compared with a measurement; none of those tests was on a magnet."}, "notes": ["By symmetry, the optical modes are 11Ag + 13Bg, seen in Raman spectra alone; and 10Au + 11Bu, seen in infrared spectra alone.", "Only a few kinds of bond are examined in naming a mode's motion, so it may also stretch others.", "The lines are at their harmonic, transverse frequencies, and a negative one is imaginary. Stability away from Γ wasn't calculated. Intensities are areas, averaged over directions and for a mole of the formula as it's written. A relative one has the largest as 100, and is null where symmetry forbids the line. Brackets give the direction of the field that is absorbed. Only the main shares of the kinetic energy are given.", "The values leave out spin–orbit coupling.", "The remaining notes are on the crystal's structure and ground state.", "The crystal's structure is within 0.1 Å of space group P-31c.", "In our tests on five chlorides and bromides, the gap in r²SCAN with a U was up to 1.5 eV too narrow.", "r²SCAN+U+rVV10 can choose the wrong magnetic order, or give one to a crystal that really has none.", "With a U, an order of the d orbitals can distort a crystal far more than it really does."], "caution": "Some of these results are doubtful; see the notes after them.", "values": {"infrared_active_lines": 21, "strongest_line_cm-1": null, "as_calculated_for_the_unstable_structure": {"strongest_line_cm-1": 222, "its_intensity_km_per_mol": 334, "total_intensity_km_per_mol": 1469, "highest_polar_longitudinal_frequency_cm-1": 331, "lines": [{"frequency_cm-1": -158, "symmetry": "Bu (⊥ b)", "relative_intensity": 33, "raman_active": false, "kinetic_energy": "Cl 59%, Hf 22%, Fe 19%"}, {"frequency_cm-1": -156, "symmetry": "Bg", "relative_intensity": null, "raman_active": true, "kinetic_energy": "Cl 57%, Hf 23%, Fe 19%"}, {"frequency_cm-1": 24, "symmetry": "Ag", "relative_intensity": null, "raman_active": true, "kinetic_energy": "Cl 45%, Hf 42%"}, {"frequency_cm-1": 24, "symmetry": "Bg", "relative_intensity": null, "raman_active": true, "kinetic_energy": "Cl 46%, Hf 40%"}, {"frequency_cm-1": 48, "symmetry": "Bg", "relative_intensity": null, "raman_active": true, "kinetic_energy": "Hf 50%, Cl 40%"}, {"frequency_cm-1": 78, "symmetry": "Bu (⊥ b)", "relative_intensity": 0, "raman_active": false, "kinetic_energy": "Fe 46%, Hf 33%, Cl 21%"}, {"frequency_cm-1": 80, "symmetry": "Bg", "relative_intensity": null, "raman_active": true, "kinetic_energy": "Fe 48%, Cl 29%, Hf 22%"}, {"frequency_cm-1": 88, "symmetry": "Ag", "relative_intensity": null, "raman_active": true, "kinetic_energy": "Cl 99%"}, {"frequency_cm-1": 88, "symmetry": "Bg", "relative_intensity": null, "raman_active": true, "kinetic_energy": "Cl 88%"}, {"frequency_cm-1": 90, "symmetry": "Bu (⊥ b)", "relative_intensity": 0, "raman_active": false, "kinetic_energy": "Cl 94%"}, {"frequency_cm-1": 91, "symmetry": "Au (∥ b)", "relative_intensity": 0, "raman_active": false, "kinetic_energy": "Cl 99%"}, {"frequency_cm-1": 101, "symmetry": "Bu (⊥ b)", "relative_intensity": 1, "raman_active": false, "kinetic_energy": "Cl 94%"}, {"frequency_cm-1": 102, "symmetry": "Bg", "relative_intensity": null, "raman_active": true, "kinetic_energy": "Cl 97%"}, {"frequency_cm-1": 116, "symmetry": "Ag", "relative_intensity": null, "raman_active": true, "kinetic_energy": "Cl 69%, Hf 30%"}, {"frequency_cm-1": 118, "symmetry": "Au (∥ b)", "relative_intensity": 29, "raman_active": false, "kinetic_energy": "Cl 67%, Hf 32%"}, {"frequency_cm-1": 128, "symmetry": "Au (∥ b)", "relative_intensity": 0, "raman_active": false, "kinetic_energy": "Cl 99%"}, {"frequency_cm-1": 131, "symmetry": "Ag", "relative_intensity": null, "raman_active": true, "kinetic_energy": "Cl 99%"}, {"frequency_cm-1": 132, "symmetry": "Bu (⊥ b)", "relative_intensity": 25, "raman_active": false, "kinetic_energy": "Cl 65%, Fe 35%"}, {"frequency_cm-1": 132, "symmetry": "Bg", "relative_intensity": null, "raman_active": true, "kinetic_energy": "Cl 71%, Fe 28%"}, {"frequency_cm-1": 139, "symmetry": "Au (∥ b)", "relative_intensity": 5, "raman_active": false, "kinetic_energy": "Cl 46%, Fe 44%"}, {"frequency_cm-1": 142, "symmetry": "Ag", "relative_intensity": null, "raman_active": true, "kinetic_energy": "Fe 46%, Cl 45%"}, {"frequency_cm-1": 148, "symmetry": "Bu (⊥ b)", "relative_intensity": 3, "raman_active": false, "kinetic_energy": "Cl 73%, Hf 23%"}, {"frequency_cm-1": 150, "symmetry": "Bg", "relative_intensity": null, "raman_active": true, "kinetic_energy": "Cl 71%, Hf 20%"}, {"frequency_cm-1": 164, "symmetry": "Au (∥ b)", "relative_intensity": 2, "raman_active": false, "kinetic_energy": "Cl 92%"}, {"frequency_cm-1": 168, "symmetry": "Ag", "relative_intensity": null, "raman_active": true, "kinetic_energy": "Cl 95%", "motion": "stretches Fe–Cl"}, {"frequency_cm-1": 209, "symmetry": "Bu (⊥ b)", "relative_intensity": 79, "raman_active": false, "kinetic_energy": "Cl 74%, Fe 23%", "motion": "stretches Fe–Cl"}, {"frequency_cm-1": 210, "symmetry": "Bg", "relative_intensity": null, "raman_active": true, "kinetic_energy": "Cl 74%, Fe 22%", "motion": "stretches Fe–Cl"}, {"frequency_cm-1": 222, "symmetry": "Au (∥ b)", "relative_intensity": 100, "raman_active": false, "kinetic_energy": "Cl 70%, Fe 27%", "motion": "stretches Fe–Cl"}, {"frequency_cm-1": 222, "symmetry": "Ag", "relative_intensity": null, "raman_active": true, "kinetic_energy": "Cl 70%, Fe 26%", "motion": "stretches Fe–Cl"}, {"frequency_cm-1": 225, "symmetry": "Bu (⊥ b)", "relative_intensity": 9, "raman_active": false, "kinetic_energy": "Cl 74%, Fe 26%", "motion": "stretches Fe–Cl"}, {"frequency_cm-1": 228, "symmetry": "Bg", "relative_intensity": null, "raman_active": true, "kinetic_energy": "Cl 78%, Fe 22%", "motion": "stretches Fe–Cl"}, {"frequency_cm-1": 239, "symmetry": "Au (∥ b)", "relative_intensity": 0, "raman_active": false, "kinetic_energy": "Cl 100%", "motion": "stretches Fe–Cl"}, {"frequency_cm-1": 243, "symmetry": "Ag", "relative_intensity": null, "raman_active": true, "kinetic_energy": "Cl 100%", "motion": "stretches Fe–Cl"}, {"frequency_cm-1": 256, "symmetry": "Bg", "relative_intensity": null, "raman_active": true, "kinetic_energy": "Cl 96%", "motion": "stretches Hf–Cl"}, {"frequency_cm-1": 256, "symmetry": "Bu (⊥ b)", "relative_intensity": 21, "raman_active": false, "kinetic_energy": "Cl 95%", "motion": "stretches Hf–Cl"}, {"frequency_cm-1": 273, "symmetry": "Ag", "relative_intensity": null, "raman_active": true, "kinetic_energy": "Cl 97%", "motion": "stretches Hf–Cl"}, {"frequency_cm-1": 275, "symmetry": "Au (∥ b)", "relative_intensity": 8, "raman_active": false, "kinetic_energy": "Cl 97%", "motion": "stretches Hf–Cl"}, {"frequency_cm-1": 293, "symmetry": "Bu (⊥ b)", "relative_intensity": 44, "raman_active": false, "kinetic_energy": "Cl 78%", "motion": "stretches Hf–Cl"}, {"frequency_cm-1": 294, "symmetry": "Bg", "relative_intensity": null, "raman_active": true, "kinetic_energy": "Cl 86%", "motion": "stretches Hf–Cl"}, {"frequency_cm-1": 295, "symmetry": "Ag", "relative_intensity": null, "raman_active": true, "kinetic_energy": "Cl 82%", "motion": "stretches Hf–Cl"}, {"frequency_cm-1": 297, "symmetry": "Au (∥ b)", "relative_intensity": 29, "raman_active": false, "kinetic_energy": "Cl 82%", "motion": "stretches Hf–Cl"}, {"frequency_cm-1": 301, "symmetry": "Bu (⊥ b)", "relative_intensity": 49, "raman_active": false, "kinetic_energy": "Cl 78%, Hf 16%", "motion": "stretches Hf–Cl"}, {"frequency_cm-1": 329, "symmetry": "Au (∥ b)", "relative_intensity": 0, "raman_active": false, "kinetic_energy": "Cl 100%", "motion": "stretches Hf–Cl"}, {"frequency_cm-1": 330, "symmetry": "Bg", "relative_intensity": null, "raman_active": true, "kinetic_energy": "Cl 67%, Hf 21%", "motion": "stretches Hf–Cl"}, {"frequency_cm-1": 332, "symmetry": "Ag", "relative_intensity": null, "raman_active": true, "kinetic_energy": "Cl 100%", "motion": "stretches Hf–Cl"}]}}, "structure": {"cell": {"a": 6.262, "b": 10.839, "c": 11.688, "beta": 90.21}, "sites": [["Fe", "4e", 0, 0.0005, 0.25], ["Hf", "4e", 0, 0.3363, 0.25], ["Cl", "8f", 0.1467, 0.1691, 0.3695], ["Cl", "8f", 0.1721, 0.4893, 0.3724], ["Cl", "8f", 0.1773, 0.1581, 0.8695]], "relaxed_in": "r²SCAN+U+rVV10 (U = 2.5 eV on Fe)", "starting_structure": "a measured one from the Crystallography Open Database"}, "ground_state": {"method": "r²SCAN+U+rVV10", "program": "dft", "energy_above_hull_meV_per_atom": 0, "magnetic_order": "antiferromagnetic", "kind_of_order_is_decided_in_this_method": false}, "notes_on_the_results": {"notes": ["The field's k-mesh was a little too coarse. So HSE06's response is corrected by half of the change that PBEsol+U shows from that mesh to a converged one, since HSE06's electronic permittivity changed by about that share in our tests. Uncorrected, the mean electronic permittivity is 3.23. In our tests HSE06's electronic permittivity was 5% below the measured one in MnO, and 7 to 25% below PBEsol+U's in four oxides.", "No line or strength counts as a value, since the structure is unstable.", "The Born charges, as means over directions and each element's atoms, are 1.93 for Fe, 4.80 for Hf and −1.12 for Cl. A line's dipole needn't follow from the mean Born charges, since their principal values run from 1.33 to 2.53 for Fe, from 3.48 to 5.92 for Hf and from −2.21 to −0.41 for Cl.", "An imaginary frequency means that in r²SCAN+U+rVV10 the crystal would distort along that vibration. Moving the atoms along the vibration at 158i cm⁻¹ would lower the space group to Cc.", "The remaining notes are on the crystal's structure and ground state.", "The crystal's relaxation began in space group P-31c with 16 atoms in the primitive cell, and didn't keep that symmetry.", "The magnetic order is undecided, since the lowest states are too close to rank with confidence."]}, "run_times": {"this_property": ["r²SCAN+U+rVV10 finite-difference Γ-point phonons with their ground state (16 atoms, 24 k-points, spin-polarised): 27 min on 16 vCPUs (Intel Xeon).", "r²SCAN+U+rVV10 single point with Berry-phase polarisation, 25 runs (16 atoms, 32 k-points, spin-polarised): 18 to 78 s each on 16 vCPUs, summing to 15 min.", "HSE06 single point (16 atoms, 8 k-points, spin-polarised): 3.6 min on 16 vCPUs (AMD EPYC).", "HSE06 DFPT permittivity and Born charges with their ground state (16 atoms, 8 k-points, spin-polarised): 29 min on 32 vCPUs (Intel Xeon).", "PBEsol+U single point, 2 runs (16 atoms, 24 k-points, spin-polarised): 13 s to 2.1 min each on 4 vCPUs (Intel Xeon).", "PBEsol+U search for the lowest filling of the orbitals, 2 runs (16 atoms, 12 k-points, spin-polarised, light settings): 31 to 98 s each on 4 vCPUs (Intel Xeon).", "PBEsol+U single point (16 atoms, 108 k-points, spin-polarised): 30 s on 16 vCPUs (Intel Xeon).", "PBEsol+U single point, 2 runs (16 atoms, 18 k-points, spin-polarised, light settings): 14 to 19 s each on 4 vCPUs (Intel Xeon).", "PBEsol+U single point with band energies, 3 runs (16 atoms, 108 k-points, spin-polarised): from 19 s (bands at 45 k-points) to 43 s (bands at 46 k-points) on 16 vCPUs, summing to 95 s.", "PBEsol+U DFPT permittivity and Born charges with their ground state, 2 runs (16 atoms, spin-polarised): 47 s (8 k-points) and 4.8 min (42 k-points, 128-point k-mesh for the field's response in a reduced basis) on 16 vCPUs (AMD EPYC).", "Together these used 30 vCPU-hours."]}}